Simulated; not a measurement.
{"formula": "TlPu2S6", "space_group": "Immm", "property": "band gap", "method": {"name": "HSE06, without phonons or spin–orbit coupling", "program": "The DFT code, with its own PAW data", "known_error": "We have no test on such magnets, and in our tests on four magnetic dioxides of actinides HSE06 missed the measured gap by 0.3 eV on average."}, "notes": ["Spin–orbit coupling, which is left out, may narrow or close this gap.", "In our tests on 202 insulators with thallium, it took 0.15 eV off the gap in the median, and up to 1.0.", "HSE06 with spin–orbit coupling isn't set up here for magnets.", "The remaining notes are on the crystal's structure and ground state.", "A partly filled 5f shell has several states in r²SCAN, and a calculation can end in one that is up to 0.1 eV per atom above the lowest, with another gap and another ranking of the magnetic orders.", "r²SCAN puts the filled 5f levels of plutonium too high and the empty ones too low, which can close a gap, and then makes its magnetic order unreliable.", "r²SCAN can give a metal moments that are too large, or that the real one lacks, and can choose the wrong order."], "caution": "The crystal's structure or ground state is in some doubt; see the notes after the results.", "structure": {"cell": {"a": 4.046, "b": 5.457, "c": 20.328}, "sites": [["Tl", "2a", 0, 0, 0], ["Pu", "4j", 0.5, 0, 0.3141], ["S", "4i", 0, 0, 0.2209], ["S", "8l", 0, 0.1895, 0.3981]], "relaxed_in": "r²SCAN", "starting_structure": "a guess, made by putting other elements into another crystal's structure, and relaxing or resizing it with learned potentials"}, "values": {"band_gap_eV": 0.27, "gap_type": null, "least_direct_gap_eV": null, "band_gap_with_spin_orbit_eV": null}, "ground_state": {"method": "r²SCAN", "program": "dft", "energy_above_hull_meV_per_atom": 0, "band_gap_eV": 0.0, "band_gap_with_spin_orbit_eV": 0.0, "magnetic_order": "ferromagnetic", "kind_of_order_is_decided_in_this_method": false}, "notes_on_the_results": {"notes": ["By itself the majority spin has a gap of 0.27 eV, and the minority spin one of 2.51.", "The band edges were sought over the whole zone, but the least direct gap wasn't.", "HSE06's state is the lowest that the DFT code found in a search among other orbitals, spin states and valences, in the ground state's cell and magnetic order.", "It lies 4.5 meV per atom below the state that HSE06 reaches without a search, which has no gap.", "Atoms of Pu whose moments are alike in size in r²SCAN, at about 4.43 μB, have from 4.49 to 4.70 μB in it.", "Its electrons have less symmetry than the structure, which wasn't relaxed in that state.", "A distortion would probably widen the gap.", "The search can miss a lower state, and doesn't try orders of the charges or orbitals that need a larger cell.", "The gap is from a k-mesh of 100 points, and is 2% wider on one of 273.", "The remaining notes are on the crystal's structure and ground state.", "The ground state's moments on plutonium are the spins alone, without the orbital moments that spin–orbit coupling brings. The real moments on plutonium, and their order, may be quite different, or they may vanish.", "The magnetic order is undecided, since the lowest states are too close to rank with confidence."]}, "run_times": {"this_property": ["HSE06 single point (9 atoms, 100 k-points, spin-polarised): 84 s on 16 vCPUs (Intel Xeon).", "HSE06 search for a lower state of the electrons (9 atoms, 100 k-points, spin-polarised): 44 min on 16 vCPUs (Intel Xeon).", "HSE06 single point with a search for the band edges (9 atoms, 100 k-points, spin-polarised): 1.9 min on 16 vCPUs (Intel Xeon).", "HSE06 single point with a search for the band edges, on a denser k-mesh (9 atoms, 273 k-points, spin-polarised): 8.5 min on 16 vCPUs (Intel Xeon).", "Together these used 15 vCPU-hours."]}}